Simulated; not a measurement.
{"formula": "Ta3Nb2", "space_group": "I4/mmm", "property": "plasma frequency and Fermi velocity", "method": {"name": "r²SCAN", "program": "The DFT code and BoltzTraP2 26.3.1", "known_error": "In our tests on 28 metals, its plasma frequencies missed the measured ones by 13% in the median and were mostly too high, most of all in the magnets Fe and FeSn, at 1.7 and 2.6 times the measured."}, "notes": ["BoltzTraP2 interpolated the bands from 3675 irreducible k-points. The sums over the Fermi surface are at 300 K, without spin–orbit coupling. The plasma frequency is Drude's, unscreened. All electrons are taken to have one mean free path λ, which isn't calculated. Correlations that make electrons heavier are left out."], "values": {"plasma_frequency_eV": 8.32, "rms_fermi_velocity_1e5_m_per_s": 6.08, "resistivity_times_mean_free_path_1e-16_ohm_m2": 4.51, "lowest_plasma_frequency_eV": 7.84, "highest_plasma_frequency_eV": 8.55, "resistivity_times_mean_free_path_along_best_axis_1e-16_ohm_m2": 4.25, "resistivity_times_mean_free_path_along_worst_axis_1e-16_ohm_m2": 5.13}, "structure": {"cell": {"a": 3.304, "c": 16.508}, "sites": [["Ta", "2a", 0, 0, 0], ["Ta", "4e", 0, 0, 0.1995], ["Nb", "4e", 0, 0, 0.4]], "relaxed_in": "r²SCAN", "starting_structure": "a calculated one from the Alexandria database"}, "ground_state": {"method": "r²SCAN", "program": "dft", "energy_above_hull_meV_per_atom": 9, "magnetic_order": "none"}, "notes_on_the_results": {"notes": ["The plasma frequency is 8.55 eV in the ab plane and 7.84 along c, with a root mean square of 8.32.", "The resistivity times λ is 4.25 × 10⁻¹⁶ Ω m² in the ab plane and 5.13 along c, with a harmonic mean of 4.51."]}, "run_times": {"this_property": ["r²SCAN single point with band energies, 6 runs (5 atoms, 576 k-points): from 9 s (bands at 87 k-points) to 15 s (bands at 320 k-points) on 4 vCPUs (AMD EPYC), summing to 74 s.", "r²SCAN single point with band energies, 4 runs (5 atoms, 576 k-points): from 7 s (bands at 528 k-points) to 10 s (bands at 1,837 k-points) on 16 vCPUs (AMD EPYC), summing to 36 s.", "BoltzTraP2, band interpolation and Boltzmann transport, 4 runs (5 atoms, 8 bands): from 8 s (87 irreducible k-points) to 23 s (1,380 irreducible k-points) on 4 vCPUs (AMD EPYC), summing to 51 s.", "BoltzTraP2, band interpolation and Boltzmann transport (5 atoms, 8 bands, 3,675 irreducible k-points): 82 s on 32 vCPUs (AMD EPYC).", "Together these used 62 vCPU-minutes."]}}